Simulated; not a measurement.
{"formula": "YAg2Zn3", "space_group": "P6/mmm", "property": "surface energy and work function", "of": {"face": "(1 0 -1 1)", "terminations": ["half a plane of Ag, with Zn at 0.53 Å beneath it as cut", "half a plane of Ag, with YZn2 at 1.06 Å beneath it as cut"]}, "method": {"name": "r²SCAN on a slab", "program": "dft", "known_error": "In our r²SCAN tests, work functions were 0.2 eV too low on average and up to 0.7 (37 faces of 16 crystals), and five elements' mean surface energies within 21% of measurement; compounds' are untested."}, "notes": ["The surface stress is rough: in our test on one face of a metal, it went from 0.8 to 1.9 N/m with the mesh and the thickness.", "The cut leaves half of one plane on each side, and a face that ends in a whole plane can have very different values.", "The slab's two sides differ, so its energy and stress are their means, and any pair of numbers is in the order of the terminations.", "The slab is bare and stoichiometric. A learned potential (PET-OMat) chose its cut and starting positions, from which r²SCAN relaxed it, with its middle held. A reconstruction may have been missed, and no other thickness was tried."], "values": {"mean_surface_energy_J_per_m2": 1.27, "work_function_eV": [4.1, 3.87], "mean_tensile_surface_stress_averaged_over_directions_N_per_m": 0.5, "outer_atoms_move_out_from_slab_middle_A": [{"Ag": -0.1}, {"Ag": -0.1}]}, "structure": {"cell": {"a": 5.294, "c": 4.429}, "sites": [["Y", "1a", 0, 0, 0], ["Ag", "2c", "1/3", "2/3", 0], ["Zn", "3g", 0.5, 0, 0.5]], "relaxed_in": "r²SCAN", "starting_structure": "a calculated one from the Alexandria database", "slab": {"atoms": 60, "thickness_A": 15.9, "surface_cell": {"a": 6.9, "b": 10.18, "gamma": 73.8}}}, "ground_state": {"method": "r²SCAN", "program": "dft", "energy_above_hull_meV_per_atom": 14, "magnetic_order": "none"}, "notes_on_the_results": {"notes": ["The cut breaks 17.8 Ag–Zn (2.69 Å), 17.8 Y–Zn (3.45 Å), 7.4 Y–Ag (3.06 Å), 5.9 Zn–Zn (2.65 Å) and 4.4 Ag–Ag (3.06 Å) bonds per nm², for the two new faces together.", "Another cut of this face gives 1.26 J/m², as the mean of its two sides.", "Another cut of this face gives 1.27 J/m²."]}, "run_times": {"this_property": ["The learned potential PET-OMat, first guess at the structure, which DFT may not use (6 atoms): 9 s on 4 vCPUs (Intel Xeon).", "The learned potential PET-OMat, screening and relaxations of candidate slabs, 4 runs (at most 112 atoms): from 42 s (1 face) to 3.9 min (12 faces) on 16 vCPUs (Intel Xeon), summing to 6.5 min.", "r²SCAN relaxation in a fixed cell, 7 runs (cell with vacuum): from 21 s (18 atoms, 63 k-points, 4 steps) to 4.5 min (60 atoms, 24 k-points, 9 steps) on 16 vCPUs, summing to 8.9 min.", "r²SCAN single point, 11 runs: from 16 s (12 atoms, 990 k-points) to 3.6 min (60 atoms, 48 k-points, cell with vacuum) on 16 vCPUs, summing to 13 min.", "r²SCAN single point, 3 runs (6 atoms): from 12 s (1,815 k-points) to 37 s (2,541 k-points) on 4 vCPUs, summing to 83 s.", "Together these used 7.6 vCPU-hours.", "These runs were for 7 cuts of its faces together."]}}